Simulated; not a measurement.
{"formula": "CeAu2In", "space_group": "Fm-3m", "property": "plasma frequency and Fermi velocity", "method": {"name": "r²SCAN", "program": "The DFT code and BoltzTraP2 26.3.1", "known_error": "In our tests on 28 metals, its plasma frequencies missed the measured ones by 13% in the median and were mostly too high, most of all in the magnets Fe and FeSn, at 1.7 and 2.6 times the measured."}, "notes": ["BoltzTraP2 interpolated the bands from 700 irreducible k-points. The sums over the Fermi surface are at 300 K, without spin–orbit coupling. The plasma frequency is Drude's, unscreened. All electrons are taken to have one mean free path λ, which isn't calculated. Correlations that make electrons heavier are left out.", "These are the figures of the magnetic order that is given, and can change much with that order.", "Where Ce's 4f states lie at the Fermi level, their correlation can make the real velocity and plasma frequency far lower.", "The remaining notes are on the crystal's structure and ground state.", "r²SCAN leaves the 4f electron of trivalent Ce at the Fermi level, which can make an insulator a metal. A partly filled 4f shell has several states in r²SCAN, and a calculation can end in one that is up to 0.1 eV per atom above the lowest.", "r²SCAN can give a metal moments that are too large, or that the real one lacks, and can choose the wrong order."], "caution": "The crystal's structure or ground state is in some doubt; see the notes after the results.", "structure": {"cell": {"a": 7.119}, "sites": [["Ce", "4a", 0, 0, 0], ["Au", "8c", 0.25, 0.25, 0.25], ["In", "4b", 0.5, 0.5, 0.5]], "relaxed_in": "r²SCAN", "starting_structure": "a measured one from the Crystallography Open Database"}, "values": {"plasma_frequency_eV": 4.54, "rms_fermi_velocity_1e5_m_per_s": 5.72, "resistivity_times_mean_free_path_1e-16_ohm_m2": 14.2}, "ground_state": {"method": "r²SCAN", "program": "dft", "energy_above_hull_meV_per_atom": 1, "magnetic_order": "antiferromagnetic", "kind_of_order_is_decided_in_this_method": false}, "notes_on_the_results": {"notes": ["On their own k-mesh, these sums have 0.54 states per eV and atom at the Fermi level.", "The remaining notes are on the crystal's structure and ground state.", "One compound that might be among its lowest competing phases, Ce₂Au₃In₅ (space group Pnma, with 80 atoms in its primitive cell), went uncalculated, so the energy above the hull may be too low.", "The magnetic order is undecided, since the lowest states are too close to rank with confidence."]}, "run_times": {"this_property": ["r²SCAN single point with band energies, 8 runs (8 atoms, 1,372 k-points, spin-polarised): from 44 s to 73 s (both of those: bands at 320 k-points) on 16 vCPUs (AMD EPYC), summing to 7.8 min.", "BoltzTraP2, band interpolation and Boltzmann transport, 4 runs (8 atoms, 12 bands): from 5 s (50 irreducible k-points) to 10 s (700 irreducible k-points) on 4 vCPUs (AMD EPYC), summing to 28 s.", "Together these used 2.1 vCPU-hours."]}}